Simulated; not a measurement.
{"formula": "Sc3IrAg", "space_group": "Cmcm", "property": "plasma frequency and Fermi velocity", "method": {"name": "r²SCAN", "program": "The DFT code and BoltzTraP2 26.3.1", "known_error": "In our tests on 28 metals, its plasma frequencies missed the measured ones by 13% in the median and were mostly too high, most of all in the magnets Fe and FeSn, at 1.7 and 2.6 times the measured."}, "notes": ["BoltzTraP2 interpolated the bands from 484 irreducible k-points. The sums over the Fermi surface are at 300 K, without spin–orbit coupling. The plasma frequency is Drude's, unscreened. All electrons are taken to have one mean free path λ, which isn't calculated. Correlations that make electrons heavier are left out.", "These are the figures of the magnetic order that is given, and can change much with that order.", "The remaining notes are on the crystal's structure and ground state.", "r²SCAN can give a metal moments that are too large, or that the real one lacks, and can choose the wrong order."], "caution": "The crystal's structure or ground state is in some doubt; see the notes after the results.", "structure": {"cell": {"a": 4.708, "b": 17.388, "c": 4.713}, "sites": [["Sc", "4c", 0, 0.0642, 0.25], ["Sc", "4c", 0, 0.25, 0.25], ["Sc", "4c", 0, 0.4354, 0.25], ["Ir", "4c", 0, 0.8433, 0.25], ["Ag", "4c", 0, 0.6558, 0.25]], "relaxed_in": "r²SCAN", "starting_structure": "a calculated one from the Alexandria database"}, "values": {"plasma_frequency_eV": 3.28, "rms_fermi_velocity_1e5_m_per_s": 3.75, "resistivity_times_mean_free_path_1e-16_ohm_m2": 18.1, "lowest_plasma_frequency_eV": 2.24, "highest_plasma_frequency_eV": 3.76, "resistivity_times_mean_free_path_along_best_axis_1e-16_ohm_m2": 14.2, "resistivity_times_mean_free_path_along_worst_axis_1e-16_ohm_m2": 34.0, "spin_polarisation_of_current_percent": -7}, "ground_state": {"method": "r²SCAN", "program": "dft", "energy_above_hull_meV_per_atom": 84, "magnetic_order": "ferromagnetic", "kind_of_order_is_decided_in_this_method": false}, "notes_on_the_results": {"notes": ["The plasma frequency is 3.76 eV along c, 3.64 along a and 2.24 along b, with a root mean square of 3.28.", "The resistivity times λ is 14.2 × 10⁻¹⁶ Ω m² along c, 15.1 along a and 34.0 along b, with a harmonic mean of 18.1.", "The mean plasma frequency is 2.24 eV for the majority spin and 2.40 eV for the minority spin, which add in squares. In these sums the two spins have 0.29 and 0.27 states per eV and atom, with root-mean-square velocities of 3.55 and 3.97 × 10⁵ m/s. With one relaxation time, the current's spin polarisation is 7%, in favour of the minority spin.", "The remaining notes are on the crystal's structure and ground state.", "The magnetic order is undecided, since the lowest states are too close to rank with confidence."]}, "run_times": {"this_property": ["r²SCAN single point with band energies, 5 runs (10 atoms, 576 k-points, spin-polarised): from 32 s (bands at 484 k-points) to 83 s (bands at 320 k-points) on 16 vCPUs, summing to 4.5 min.", "BoltzTraP2, band interpolation and Boltzmann transport, 3 runs (10 atoms, 14 bands): from 5 s (84 irreducible k-points) to 7 s (484 irreducible k-points) on 4 vCPUs (AMD EPYC), summing to 17 s.", "Together these used 74 vCPU-minutes."]}}